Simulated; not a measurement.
{"formula": "Ni3Rh4Ir", "space_group": "C2/m", "property": "magnetic moments under pressure", "method": {"name": "r²SCAN, from cells of slightly less and more volume with the shape and atoms relaxed, at 0 K", "program": "dft", "known_error": "In our tests of r²SCAN on three strongly magnetic metals, the net moment's fall with pressure was within 12% of the measured one in two of them, but three times too small in YFe₂, and in 29 crystals whose d ln m/d ln V was 1 or more, another meta-GGA found no magnetic order in half, and typically differed by a factor of two in the rest."}, "notes": ["The values leave out spin–orbit coupling.", "The remaining notes are on the crystal's structure and ground state.", "r²SCAN can give a metal moments that are too large, or that the real one lacks, and can choose the wrong order."], "values": {"log_moment_slope_with_log_volume": 2.36, "hydrostatic_bulk_modulus_GPa": 250}, "structure": {"cell": {"a": 8.29, "b": 3.72, "c": 7.452, "beta": 116.9}, "sites": [["Ni", "2a", 0, 0, 0], ["Ni", "4i", 0.4981, 0, 0.2474], ["Rh", "4i", 0.2475, 0, 0.3724], ["Rh", "4i", 0.253, 0, 0.8786], ["Ir", "2c", 0, 0, 0.5]], "relaxed_in": "r²SCAN", "starting_structure": "a calculated one from the Alexandria database"}, "ground_state": {"method": "r²SCAN", "program": "dft", "energy_above_hull_meV_per_atom": 40, "magnetic_order": "ferromagnetic"}, "notes_on_the_results": {"notes": ["With 2% less and more volume (steps of 0.02 in ln V), and the shape and atoms relaxed, in the same magnetic order, the pressure changes by +5.24 and −4.76 GPa, which is a bulk modulus of 250 GPa. Each 1% of volume changes a by 0.36%, b by 0.32% and c by 0.32%, and the angles too.", "The integral of the spin density's size, which is 0.70 μB per atom, changes by −5.11% when squeezed and by +4.35% when stretched, so d ln m/d ln V is 2.36. The net moment changes by −0.243 and +0.203 μB per formula unit."]}, "run_times": {"this_property": ["r²SCAN relaxation in a fixed cell, 7 runs (8 atoms, 882 k-points, spin-polarised): from 46 s (2 steps) to 1.8 min (4 steps) on 16 vCPUs (Intel Xeon), summing to 8.2 min."]}}